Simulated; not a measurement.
{"formula": "HfNiPt", "space_group": "P4/nmm", "property": "optical response and colour of a metal", "method": {"name": "r²SCAN", "program": "dft", "known_error": "In our tests on 21 metals, its reflectance near 633 nm missed the measured one by 4 percentage points in the median, but by 19 to 28 in copper, TiN and AuAl₂, and in an earlier test by 38 in VN."}, "notes": ["The spectrum is that of independent particles, without local fields or spin–orbit coupling. The free electrons' damping isn't calculated, but taken as 0.1 eV. The transitions between bands are smeared by 0.1 eV, and their lifetimes, which would smooth peaks and dips, are left out.", "A reflectance is a flat surface's at normal incidence, and the colour is that of its mirror reflection in daylight. They and ε are means over polarisations. The film is free-standing and has that mean ε, and the sunlight is AM1.5G. The sphere is far smaller than the wavelength, and a value for a range is a mean over photon energy.", "The lowest plasmon is taken as the first energy at which ε₁ rises through zero with an ε₂ under 2, or under 5 if that zero is sharp. The strongest peak of energy loss can lie far higher. Over 8 eV ε₁ often grazes zero, so the plasmon can be many eV wide, and another zero could have counted. Its energy hasn't been tested against measurement."], "structure": {"origin_choice": 2, "cell": {"a": 3.834, "c": 6.551}, "sites": [["Hf", "2c", 0.25, 0.25, 0.3314], ["Ni", "2a", 0.75, 0.25, 0], ["Pt", "2c", 0.25, 0.25, 0.7413]], "relaxed_in": "r²SCAN", "starting_structure": "a calculated one from the Alexandria database"}, "values": {"unscreened_plasma_energy_of_free_electrons_eV": 3.88, "least_unscreened_plasma_energy_over_polarisations_eV": 3.1, "polarisation_of_plasmon_and_onset": "across c", "lowest_plasmon_eV": 14.66, "interband_onset_eV": null, "reflectance_percent": {"450 nm": 63, "550 nm": 65, "633 nm": 62, "650 nm": 62}, "permittivity_at_633_nm": {"ε1": 1.3, "ε2": 38}, "interband_ε2": {"0.5 eV": 41, "0.75 eV": 60, "1 eV": 38, "1.25 eV": 35, "1.5 eV": 33, "2 eV": 38, "3 eV": 15, "5 eV": 8.3}, "colour_CIELAB": {"L*": 84, "a*": -1, "b*": 1, "C*": 1}, "sunlight_absorbed_by_an_opaque_piece_percent": 38, "daylight_through_a_10_nm_film_percent": 14, "width_of_hyperbolic_range_eV": 0.0, "absorption_of_a_small_sphere_in_water_um2_per_um3": {"400 to 700 nm": 11, "700 to 1350 nm": 3.7}, "mean_interband_ε2_from_800_to_2500_nm": 43}, "ground_state": {"method": "r²SCAN", "program": "dft", "energy_above_hull_meV_per_atom": 83, "magnetic_order": "none"}, "notes_on_the_results": {"notes": ["The free electrons' plasma energy is 3.88 eV (4.2 across c and 3.1 along c). The plasmon is given for light polarised across c, where the crystal conducts best. That polarisation's ε₁ first rises through zero at 0.76 eV, but with an ε₂ of 47 that is too damped to count as a plasmon. The lowest zero that is sharp, or has little loss, is the plasmon at 14.66 eV.", "Up to 8 eV, the mean ε₂ of the transitions between bands has local peaks of 64 at 0.7 eV and 11 at 4.0 eV. For light polarised across c, the ε₂ of the transitions between bands is already over 1 at 0.3 eV, the lowest energy that is looked at, so no onset is given. A clear window, in which it stays under 1 just above the plasmon, is looked for only where the plasmon lies under 5 eV.", "At 633 nm, by axis, ε is −1.8 + 44i across c and 7.7 + 27i along c. Depending on the polarisation, it reflects 66% across c and 55% along c, a contrast of 11 points.", "The absorption of a small sphere of it in water has no strong, clear peak between 0.5 and 5 eV, but rises to 60 μm² per μm³ by 5 eV. The sphere's plasmon needs ε₁ near −3.5 and a small ε₂.", "From 4.79 eV to 5.61 eV, ε₁ is negative for one polarisation and positive for another, and that is the widest of several such stretches. But to count as hyperbolic it has to be larger in size than ε₂ in both, and no such range is 0.05 eV wide. Within that stretch it comes nearest at 4.96 eV, where ε is −3.3 + 8.3i across c and 1.4 + 8.5i along c."]}, "run_times": {"this_property": ["r²SCAN single point with independent-particle optics (6 atoms, 640 k-points, 320-point k-mesh for the optics, 124 bands, k·p interpolation between the k-points): 87 s on 4 vCPUs (Intel Xeon)."]}}